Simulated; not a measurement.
{"formula": "C14H28CoN2O12", "space_group": "P-1", "property": "band gap and magnetic moments under pressure", "method": {"name": "r²SCAN+U+rVV10 (U = 2.3 eV on Co), from cells of slightly less and more volume with the shape and atoms relaxed, at 0 K", "program": "dft", "known_error": "In our tests of r²SCAN on nine mostly stiff crystals without moments, the gap's dE/d ln V was on average 1.0 eV from the measured one and its dE/dP 7 meV per GPa, though a soft crystal's error per GPa can be many times that, and those tests say nothing of a magnet's slopes."}, "notes": ["Its molecules, chains or layers are only weakly bound to one another, so the modulus, and any slope per GPa, is rough.", "The remaining notes are on the crystal's structure and ground state.", "In our tests on oxides, the gap in r²SCAN with a U missed measured ones by 0.5 eV on average, and was about as often too wide as too narrow.", "r²SCAN+U+rVV10 can choose the wrong magnetic order, or give one to a crystal that really has none."], "caution": "The crystal's structure or ground state is in some doubt; see the notes after the results.", "structure": {"cell": {"a": 6.863, "b": 7.685, "c": 9.737, "alpha": 79.44, "beta": 87.6, "gamma": 71.03}, "sites": [["N", "2i", 0.0417, 0.8069, 0.1898], ["H", "2i", 0.0631, -0.0206, 0.6969], ["H", "2i", 0.094, 0.1806, 0.4775], ["H", "2i", 0.114, 0.3525, 0.3026], ["H", "2i", 0.1375, 0.5759, 0.0937], ["H", "2i", 0.2422, 0.1934, 0.0178], ["H", "2i", 0.2464, 0.0865, 0.1718], ["H", "2i", 0.303, 0.7646, 0.868], ["H", "2i", 0.3974, 0.8112, 0.9999], ["H", "2i", 0.3595, 0.4049, 0.5873], ["H", "2i", 0.3726, 0.3854, 0.8407], ["H", "2i", 0.4158, 0.902, 0.4046], ["H", "2i", 0.3906, 0.6228, 0.3652], ["H", "2i", 0.4373, 0.176, 0.8134], ["H", "2i", 0.5082, 0.0548, 0.334], ["Co", "1a", 0, 0, 0], ["C", "2i", 0.0097, 0.5637, 0.4353], ["C", "2i", 0.0209, 0.1292, 0.6916], ["C", "2i", 0.0385, 0.2441, 0.5682], ["C", "2i", 0.0755, 0.4982, 0.3107], ["C", "2i", 0.0892, 0.6231, 0.1919], ["C", "2i", 0.3991, 0.6425, 0.6492], ["C", "2i", 0.4745, 0.4765, 0.5756], ["O", "2i", 0.1539, 0.1554, 0.0919], ["O", "2i", 0.2832, 0.8582, 0.9307], ["O", "2i", 0.3423, 0.6085, 0.7739], ["O", "2i", 0.3978, 0.8016, 0.5868], ["O", "2i", 0.3986, 0.2528, 0.8865], ["O", "2i", 0.4331, 0.9729, 0.3128]], "relaxed_in": "r²SCAN+U+rVV10 (U = 2.3 eV on Co)", "starting_structure": "a measured one from the Crystallography Open Database"}, "values": {"gap_slope_with_pressure_meV_per_GPa": -104, "gap_slope_with_log_volume_eV": 1.92, "least_direct_gap_slope_with_log_volume_eV": 1.75, "log_moment_slope_with_log_volume": 0.0, "hydrostatic_bulk_modulus_GPa": 18.4}, "ground_state": {"method": "r²SCAN+U+rVV10", "program": "dft", "energy_above_hull_meV_per_atom": 94, "band_gap_eV": 2.33, "magnetic_order": "ferromagnetic", "kind_of_order_is_decided_in_this_method": false}, "notes_on_the_results": {"notes": ["With 2% less and more volume (steps of 0.02 in ln V), and the shape and atoms relaxed, in the same magnetic order, the pressure changes by +0.39 and −0.35 GPa, which is a bulk modulus of 18.4 GPa. Each 1% of volume changes a by 0.55%, b by 0.25% and c by 0.08%, and the angles too.", "The r²SCAN+U+rVV10 gap changes by −36 meV when squeezed and by +40 meV when stretched, so dE/d ln V is 1.92 eV and dE/dP is −103.9 meV per GPa.", "The least direct gap changes by −33 meV when squeezed and by +37 meV when stretched, so its dE/d ln V is 1.75 eV and its dE/dP is −95.0 meV per GPa.", "The integral of the spin density's size, which is 0.05 μB per atom, changes by −0.01% when squeezed and by 0.00% when stretched, so d ln m/d ln V is 0.00. The net moment doesn't change.", "The remaining notes are on the crystal's structure and ground state.", "Its volume ends 7% smaller than in the measured structure from which it began. The calculation leaves out thermal and zero-point expansion.", "The lowest calculated mixture of competing phases rests on the fitted energy of Co, with which that metal's compounds are usually off by 0.1 eV for each of its atoms, and seldom by over 0.3. Alloys and other metal-rich compounds of Co are left out in r²SCAN+U+rVV10, and one of them might lower the mixture.", "The magnetic order is undecided, since the lowest states are too close to rank with confidence."]}, "run_times": {"this_property": ["r²SCAN+U+rVV10 relaxation in a fixed cell, 11 runs (57 atoms, 90 k-points, spin-polarised): from 34 s (1 step) to 7.7 min (9 steps) on 16 vCPUs, summing to 34 min.", "r²SCAN+U+rVV10 single point with band energies, 3 runs (57 atoms, 90 k-points, bands at 49 k-points, spin-polarised): 63 s to 2.4 min each on 16 vCPUs (Intel Xeon), summing to 5.3 min.", "Together these used 10 vCPU-hours."]}}